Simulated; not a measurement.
{"formula": "TlCuZrTe3", "space_group": "P2_1/m", "property": "electric field gradients and quadrupole couplings", "method": {"name": "r²SCAN+rVV10", "program": "dft", "known_error": "In our tests on 74 crystals, 83 quadrupole couplings of various elements lay typically 10% from the measured ones, and within 25% four times in five, though small ones can be far off."}, "notes": ["The gradients are for atoms at rest. Vzz is the tensor's principal value of largest size. A coupling is the size of eQVzz/h, for the isotope's tabulated quadrupole moment Q (Stone, IAEA, INDC(NDS)-0833, 2021). A site's number counts its element's sites in the structure's order.", "Spin–orbit coupling is left out, which can move the gradients at and beside Tl and Te. In our tests it moved some heavy elements' by next to nothing, and Bi's in Bi₂Se₃ by over half.", "We haven't compared a gradient at Tl with measurement, so the known error doesn't cover it.", "The remaining notes are on the crystal's structure and ground state.", "The ground state's two gaps alone don't show whether spin–orbit coupling has inverted the bands.", "r²SCAN+rVV10 puts Cu's and Ag's filled d levels too high, so such a compound's gap is typically 0.6 to 1.1 eV too narrow, and can close.", "With spin–orbit coupling a gap in r²SCAN+rVV10 is usually too narrow, unless the bands are inverted, so it needn't be nearer the real one than the gap without."], "structure": {"cell": {"a": 8.479, "b": 4.089, "c": 10.764, "beta": 111.42}, "sites": [["Tl", "2e", 0.2096, 0.25, 0.1928], ["Cu", "2e", 0.417, 0.25, 0.8935], ["Zr", "2e", 0.7931, 0.25, 0.3277], ["Te", "2e", 0.4401, 0.25, 0.659], ["Te", "2e", 0.744, 0.25, 0.0543], ["Te", "2e", 0.9398, 0.25, 0.6264]], "relaxed_in": "r²SCAN+rVV10", "starting_structure": "a calculated one from the Alexandria database"}, "values": {"sites": {"Tl": {"Vzz_1e21_V_per_m2": 7.53, "asymmetry": 0.14}, "Cu": {"Vzz_1e21_V_per_m2": 1.85, "asymmetry": 0.07, "Vzz_axis": "at 26° to its shortest bond (to Te)", "isotope": "63Cu", "quadrupole_coupling_size_MHz": 9.85, "highest_NQR_line_MHz": 4.93}, "Zr": {"Vzz_1e21_V_per_m2": -2.91, "asymmetry": 0.02, "isotope": "91Zr", "quadrupole_coupling_size_MHz": 12.4, "highest_NQR_line_MHz": 3.72}, "Te1": {"Vzz_1e21_V_per_m2": 14.9, "asymmetry": 0.0}, "Te2": {"Vzz_1e21_V_per_m2": -11.9, "asymmetry": 0.46}, "Te3": {"Vzz_1e21_V_per_m2": -4.54, "asymmetry": 0.02}}}, "ground_state": {"method": "r²SCAN+rVV10", "program": "dft", "energy_above_hull_meV_per_atom": 9, "magnetic_order": "none"}, "notes_on_the_results": {"notes": ["By Löwdin's projections, Cu's d orbitals hold 9.79 electrons, and dxy + dx²−y² − (dxz + dyz)/2 − dz² is +0.04, with z along the axis of Vzz. These counts move charge from anions to cations, so they compare only between sites with like neighbours, and to about 0.03 electron. A positive imbalance makes Vzz more positive, but uneven p orbitals, which aren't counted, often outweigh it.", "The remaining notes are on the crystal's structure and ground state.", "The crystal lies 9 meV per atom above another structure of this formula, one from our own calculations in space group Cmcm."]}, "run_times": {"this_property": ["r²SCAN+rVV10 single point with electric field gradients (12 atoms, 120 k-points): 11 s on 16 vCPUs (Intel Xeon).", "r²SCAN+rVV10 single point (12 atoms, 120 k-points): 8 s on 16 vCPUs (AMD EPYC).", "Together these used 5.1 vCPU-minutes."]}}